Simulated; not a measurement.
{"formula": "RuP2", "space_group": "Pnnm", "property": "point defect", "of": {"defect": "N on P's site"}, "method": {"name": "r²SCAN supercell at one k-point, searched from several starting structures in PBEsol, corrected for its size, and set against HSE06's band edges", "program": "VASP 6.6.1, with our DFT code for the band edges and the permittivity, and pydefect 0.10.1 for the correction", "known_error": "This sort of defect wasn't checked systematically, but donors' levels deeper than 0.1 eV were 0.4 eV from measured ones on average, and anion vacancies' 0.6 eV; formation energies were 0.5 eV off for Schottky and Frenkel pairs, nearly all in halides, and a like calculation of neutral oxygen vacancies was 0.8 eV off."}, "notes": ["Charges from +2 to −2 were calculated, in a supercell of 48 atoms whose images lie 9.7 Å apart. There, at one mean-value k-point, away from Γ, VASP relaxed 15 defect structures with PBEsol, and then, with r²SCAN, the best at each charge that the defect held. A relaxation stops, often at its first step in the second functional, once it is predicted to gain under 4 meV more in the first or 8 meV in the second, and that gain is counted. One that runs out of steps may have up to 50 meV left. The size correction (after Kumagai and Oba) uses a static permittivity of 26 to 33 by axis.", "This method has missed carriers that trap themselves on low-spin Co in its oxides, so it may miss one on Ru here, and a level near a band edge may in truth be deeper.", "N₂ is taken as no richer than at 1000 K and 1 bar, and all else is at 0 K."], "caution": "Some of these results are doubtful; see the notes after them.", "values": {"host_band_gap_eV": 1.06, "stable_charges": [0], "further_charges_may_be_stable": true, "transition_levels": [], "formation_energy_with_fermi_level_at_valence_band_top_eV": {"0": 2.66, "-1": 4.24, "-2": 5.59}, "formation_energy_with_fermi_level_in_mid_gap_eV": 2.66, "growth_for_these_energies": {"favours_the_defect": "most", "chemical_potentials_from_elements_at_0_K_eV": {"N": -1.03, "P": -0.81}, "in_equilibrium_with": ["N₂ gas at 1000 K and 1 bar", "solid RuP from the Materials Project"]}}, "structure": {"cell": {"a": 5.116, "b": 5.902, "c": 2.896}, "sites": [["Ru", "2a", 0, 0, 0], ["P", "4g", 0.1628, 0.3736, 0]], "relaxed_in": "r²SCAN", "starting_structure": "a measured one from the Crystallography Open Database"}, "ground_state": {"method": "r²SCAN", "program": "our DFT code", "energy_above_hull_meV_per_atom": 0, "magnetic_order": "none"}, "notes_on_the_results": {"notes": ["Aligned by the mean electrostatic potential, HSE06's valence-band top lies 0.35 eV below r²SCAN's, and its conduction-band bottom 0.07 eV above r²SCAN's, whose gap is 0.63 eV with the supercell's settings. Unless it is said below, a deep level stays put while those edges move, so its depth changes by that edge's shift.", "At a charge of 0, it has 1 P at 1.77 Å and 3 Ru at 2.24 to 2.51 Å, where P had 1 P at 2.24 Å and 3 Ru at 2.37 Å. At a charge of +1, with one unpaired electron and 55% of the atoms' spin on two Ru, it has 1 P at 1.77 Å and 3 Ru at 2.22 to 2.51 Å, where P had 1 P at 2.24 Å and 3 Ru at 2.37 Å.", "At a charge of +2 it or the atoms near it can rearrange, but the best such structure that was found misses being stable by 0.05 eV where it comes nearest: it has 1 P at 1.76 Å and 2 Ru at 1.93 to 2.13 Å, where P had 1 P at 2.24 Å and 3 Ru at 2.37 Å (of which 1 Ru is now 3.11 Å away), and lies 0.7 Å off the site.", "The energy at a charge of +1 turns on whether one of its orbitals shifts with a band edge from r²SCAN to HSE06, so neither that nor its levels are settled. Whether a charge more positive than 0 is stable isn't known, since that turns on an energy that this method can't give.", "These numbers aren't settled, and are only for information. With the Fermi level at the valence-band top, the formation energy came out at 2.63 eV at a charge of +2 and 2.58 eV at +1. Counted from the valence-band top, the runs put the level (+1/0) at 0.09 eV.", "At a charge of −1, where it isn't stable, the last carriers may be the band's own, which only so small a cell holds near the defect. An electron that might trap itself beside it wasn't sought. Only the nearest neighbours are listed, so longer bonds may be left out.", "The remaining notes are on the crystal's structure and ground state.", "At its size, the gap in r²SCAN is typically 20 to 40% too narrow, by our tests, and can be under half the real one."]}, "run_times": {"this_property": ["Our DFT code, r²SCAN single point (6 atoms, 108 k-points): 4 s on 4 vCPUs (AMD EPYC).", "Our DFT code, HSE06 single point with band energies (6 atoms, 250 k-points, bands at 5 k-points): 52 s on 16 vCPUs (AMD EPYC).", "Our DFT code, r²SCAN single point with band energies (6 atoms, 250 k-points, bands at 4 k-points): 5 s on 4 vCPUs (AMD EPYC).", "Our DFT code, r²SCAN DFPT Γ-point phonons, permittivity and Born charges with their ground state (6 atoms, 270 k-points, further k-points of its own for the field's response): 18 s on 16 vCPUs (AMD EPYC).", "pydefect, finite-size charge corrections, 23 runs: 2 to 5 s each on 4 vCPUs, summing to 69 s.", "Its runs, timed or not, include those on the perfect crystal, and any on an element, but not those behind its hull of competing phases."]}}